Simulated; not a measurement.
{"fragment": "CH3", "formula": "CH3", "covered_by": "Al(CH3)*, 6 in the cell, or 5.9 a nm²", "face": "RhAl(110)", "about": "Part of a network of reactions for the thermal atomic layer deposition of RhAl on itself. The slab was cut from the crystal at rev-vdW-DF2's lattice (a = 2.990 Å), and is 6.4 Å thick, with its lowest 50% of atoms held and Al and Rh outermost. In rev-vdW-DF2 it had the lowest surface energy of 8 endings of 5 low-index faces that aren't polar, each in its smallest cell, at chemical potentials midway between those of the film's equilibria with its two neighbouring solids. In rev-vdW-DF2's tests of this slab with Cl, CO and an adatom, a finer k-mesh than the energies' moved an energy of adsorption by up to 0.04 eV (2.3%), a wider cell (where the site was the same) by 0.009 eV (0.5%), and more held layers by 0.06 eV (3.7%), where the percentages are of those energies' mean size.", "method": "Plane-wave PAW DFT in our DFT code. rev-vdW-DF2 made the structures and vibrations, from starts that learned potentials proposed, and r²SCAN+rVV10, optB88-vdW and RPBE are single points on those structures. optB88-vdW is close kin to rev-vdW-DF2, so their agreement shows little. RPBE has no dispersion, so it binds large fragments too weakly, to the slab and to each other. A star marks what is adsorbed. Energies are electronic, with no zero-point energy unless they say so. PET-MAD ran with D3 dispersion. The slab is Al32Rh32, with its lowest 32 atoms held, in a cell of 1.01 nm² by 25 Å, with a dipole correction. Its k-mesh is 2×2 shifted for structures and 3×3 for energies, which are extrapolated from a Gaussian smearing of 0.2 eV. Each energy had a search for lower electronic states. rev-vdW-DF2's also tested for a magnet, and the other methods have spin only where it found one. In a bond or a structure the slab's atoms are marked (s) and the layer's (l), and z is from the slab's highest atom under the layer alone. Atoms count as bonded within 1.22 times the sum of their covalent radii plus 0.1 Å, and hollows of different stacking aren't told apart. Wavenumbers are with the slab held still, so by the reduced mass the stretch of a bond to one of its atoms is too low, by up to about half where that atom is much the lighter. The layer is held still too, so the stretch of a heavy atom's bond to one of its light atoms can be several times too low. The layer's copies are spectators, and whatever the equation names is added to them. Every structure has that same count, which stay whole on the slab but are arranged anew, and its energy is taken against the layer alone, as its own search arranged it, which needn't be the lowest way. What is added can squeeze the spectators into the rest of a small cell, which can cost more than on a wide face at this coverage. Only a metal atom that is added, bare or in a complex, may bond to spectators, and not if one of its ligands is their like. Any other bond to one counts as another species, and so as another step. Whether such a layer would form, or last at a process's temperature, isn't tested here.", "the_layer_alone_in_rev-vdW-DF2": {"copies_by_their_bonds": {"Al to 2 Al and 2 Rh": 6}}, "known_errors": ["Against 9 binding energies of H, O and small molecules on Ru, Rh and Ir, derived from measurements, the mean absolute error was 0.33 eV (29% of the mean size) in rev-vdW-DF2, 0.49 (43%) in r²SCAN+rVV10, 0.33 (29%) in optB88-vdW and 0.29 (25%) in RPBE. In rev-vdW-DF2, all of them were too strong. RPBE's error is mostly that of NH₃ and two alkanes, which it binds too weakly or not at all. In rev-vdW-DF2, 7 differences between them of over 0.2 eV (0.61 on average) were 25% off, and 100% had the right sign. So rev-vdW-DF2 missed our pass mark (0.2 eV and 25%, with differences under 50% off and 85% right in sign). Trends between faces are barely tested. No measured case had a halogen, a precursor or a large ligand, or was on Mo or a compound.", "That check is of clean faces. Among spectators only two values were checked, water's binding among O on Ru and CO's barrier to burning among O on Rh (with 0.44 of a layer, against the measured 0.5), and the mean absolute error was 0.18 eV (20% of the mean size) in rev-vdW-DF2, 0.33 (37%) in r²SCAN+rVV10, 0.18 (21%) in optB88-vdW and 0.27 (30%) in RPBE. These are too few for a pass.", "A lower arrangement may exist. A fragment that is no step's reactant has seldom had such a start.", "Of 161 random states and tops on covered faces, a search twice as long from another seed found one lower by over 0.1 eV for 29 (18%), by 1.12 eV at most, and only a higher one for 25. It found one for 1 of the 2 that had none.", "In 14 random cases with no spin in the narrower cells, VASP's r²SCAN+rVV10 gave the saddles' heights over their two ends within 0.008 eV of this program's on average (1.0% of their mean size), and 0.04 eV at worst."], "search": "The learned potential PET-MAD relaxed 72 starts, and then 32 changes to the lowest. Some were set aside, as a spectator broke up (16 starts); it bonded to a spectator (11 starts). Another learned potential relaxed the lowest again. DFT relaxed 1 of the proposed structures.", "reaction": "CH3(g) → CH3*", "its_energy_eV": {"covered": {"rev-vdW-DF2": -1.21, "r²SCAN+rVV10": -1.11, "optB88-vdW": -1.17, "RPBE": -0.41, "range": "0.80 eV, 82% of their mean size (0.10 eV without RPBE)", "signs": "agree"}, "clean": {"rev-vdW-DF2": -1.93, "r²SCAN+rVV10": -1.9, "optB88-vdW": -1.83, "RPBE": -1.36}}, "rise_from_the_clean_face_eV": {"rev-vdW-DF2": 0.71, "r²SCAN+rVV10": 0.8, "optB88-vdW": 0.66, "RPBE": 0.94, "range": "0.28 eV, 36% of their mean size (0.14 eV without RPBE)", "signs": "agree"}, "in_rev-vdW-DF2": {"bonded": "C to 1 Rh", "bonded_on_the_clean_face": "C to 1 Al and 2 Rh", "bonds_to_the_slab_Å": {"C1–Rh(s)": [2.18]}, "own_bonds_Å": {"C1–H2": 1.1, "C1–H3": 1.1, "C1–H4": 1.1}, "bader_charge_e": -0.27, "bader_charges_e": {"C1": -0.18, "H2": -0.02, "H3": -0.05, "H4": -0.02}, "work_function_eV": {"the_layer_alone": 3.98, "with_it": 3.96}, "wavenumbers_cm-1": "75 95 149 405 688 707 1126 1393 1405 2914 2995 3037", "to_the_nearest_spectators_Å": ["H3–Al(l) 3.44", "H2–Al(l) 3.47", "H4–Al(l) 3.51"], "structure_Å": "C1 0.00 0.00 2.10; H2 0.59 0.83 2.50; H3 -1.05 0.13 2.43; H4 0.36 -0.95 2.52; Rh(s) 0.23 -0.07 -0.07; Al(l) -4.24 1.29 1.88; Al(l) 2.70 3.51 1.83; Al(l) 2.60 -3.57 1.88"}, "run_times": ["a search for a fragment's layers with the learned potential PET-MAD (124 atoms): 4,062 s on 16 vCPUs (AMD EPYC).", "anneals by molecular dynamics, and relaxations with a learned potential, and not DFT (94 atoms): 53 s on one shared H100.", "relaxations with a learned potential, and not DFT, 2 runs (94 to 98 atoms): 1 to 2 s each on one shared H100.", "rev-vdW-DF2 relaxation of a slab in our DFT code, 6 runs (94 to 98 atoms): 95 to 251 s each on 16 vCPUs (AMD EPYC, Intel Xeon).", "rev-vdW-DF2 single point on a slab in our DFT code, with a search for lower electronic states, 3 runs (94 to 98 atoms): 23 to 240 s each on 16 vCPUs (AMD EPYC).", "a search for a fragment's poses with the learned potential PET-MAD (68 atoms): 46 s on 16 vCPUs (AMD EPYC).", "a search for a fragment's poses among spectators with the learned potential PET-MAD (98 atoms): 467 s on 16 vCPUs (AMD EPYC).", "r²SCAN+rVV10 single point on a slab in our DFT code, with a search for lower electronic states, 2 runs (94 to 98 atoms): 111 to 149 s each on 16 vCPUs (AMD EPYC).", "optB88-vdW single point on a slab in our DFT code, with a search for lower electronic states, 2 runs (94 to 98 atoms): 38 to 48 s each on 16 vCPUs (AMD EPYC).", "RPBE single point on a slab in our DFT code, with a search for lower electronic states, 2 runs (94 to 98 atoms): 44 to 57 s each on 16 vCPUs (AMD EPYC, Intel Xeon).", "rev-vdW-DF2 force constants of an adsorbate by finite differences in our DFT code (98 atoms): 328 s on 16 vCPUs (Intel Xeon)."]}